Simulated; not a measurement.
{"material": "amorphous Zr₀.₆Ti₀.₄O₂ on 4H-SiC", "family": "amorphous insulators on GaN and silicon carbide", "design": {"channel": "4H-SiC", "host": "Zr", "guest": "Ti", "share": 0.4, "nitrogen": 0}, "what": "one periodic stack of amorphous Zr₀.₆Ti₀.₄O₂ and 4H-SiC(0001), with two interfaces", "formula": "Ti12Zr18C120H24O72Si120", "method": "Quenched from the melt with the learned potential PET-MAD, and partly relaxed in r²SCAN with the channel's inner planes held. The barriers use this stack's line-up, HSE06 edges for the channel, and dielectric-dependent PBE0 edges for the vibrating glass. The channel is two mirrored halves, whose backs are capped with hydrogen and face each other across a gap.", "check_against_measurements": {"summary": "Barriers for holes were compared with 18 photoemission values from three groups, mostly of simple oxides on GaN. A change of insulator within one group's values was 0.63 eV off, against 1.03 eV for predicting no change, but among the metal oxides alone it was hardly better than predicting no change. Barriers for electrons failed the same check (1.6 eV off, no better than no change), and oxynitrides, the interface's own dipole and the other properties are unchecked.", "properties": {"barrier for holes": {"bar": "missed, with an error in a change of 0.63 eV, where 0.5 was allowed and predicting no change gives 1.03", "least_change_taken_as_resolved": "0.65 eV"}}, "failed": {"barrier for electrons": "an error in a change of 1.63 eV, against a bar of 0.50 and 1.60 for predicting no change"}}, "known_limit": "Against 12 measured cases on GaN and SiC, ten of this method's conduction edges were within about 0.8 eV, as often high as low. MgO's was about 3 eV too low, and that of an oxide of Al and Ti 1.5 eV too high. So a change in the barrier for electrons between insulators was no better than predicting none.", "caveats": ["By our own rule, a cell is partly crystallised if its cations' strongest Bragg peak is over half a perfect crystal's. Glassy ones have 0.15 to 0.4 of it, and some lie between.", "The hybrid's gaps of these glasses can miss those of real films by about 2 eV either way. Silica's is 9.9 eV against a measured 8.9 (Afanas'ev and Stesmans, 2000), and MgO's barriers on GaN are 2.3 eV for holes and 0.1 for electrons, against a measured 1.2 and 2.8 (Supardan and colleagues, 2019)."], "quench_ps": 13.8, "partly_crystallised": false, "strongest_bragg_peak_of_the_cations": 0.344, "barriers_ev": {"electrons": 0.025, "holes": 1.826}, "r2scan_gap_at_one_k_point_ev": 1.833, "largest_force_left_ev_angstrom": 0.522, "structure_from_learned_potential": {"lattice_angstrom": [[9.228, 5.328, 0.0], [-9.228, 5.328, 0.0], [0.0, 0.0, 43.024]], "sites_fractional": [["Si", 0.0009, 0.5, 0.6364], ["Si", 0.1683, 0.8332, 0.6365], ["Si", 0.0053, 0.9994, 0.6372], ["Si", 0.169, 0.3329, 0.6353], ["Si", 0.3354, 0.6652, 0.6385], ["Si", 0.3349, 0.167, 0.6364], ["Si", 0.4998, 0.5012, 0.6363], ["Si", 0.6698, 0.8378, 0.6376], ["Si", 0.4997, 0.9982, 0.6364], ["Si", 0.667, 0.3351, 0.6376], ["Si", 0.8343, 0.6645, 0.6374], ["Si", 0.8354, 0.1658, 0.6373], ["C", 0.1694, 0.6667, 0.623], ["C", 0.3339, 0.9996, 0.622], ["C", 0.1685, 0.1665, 0.6218], ["C", 0.3341, 0.5013, 0.6219], ["C", 0.5002, 0.8314, 0.6225], ["C", 0.5007, 0.3342, 0.6223], ["C", 0.6689, 0.6687, 0.6234], ["C", 0.8381, 0.0013, 0.6228], ["C", 0.6679, 0.1668, 0.6233], ["C", 0.8343, 0.4993, 0.6221], ["C", 0.0007, 0.8311, 0.6224], ["C", 0.0007, 0.333, 0.6225], ["Si", 0.1674, 0.6668, 0.5787], ["Si", 0.3333, 0.9998, 0.5783], ["Si", 0.1669, 0.1665, 0.5782], ["Si", 0.3336, 0.5007, 0.5783], ["Si", 0.4997, 0.8325, 0.5787], ["Si", 0.5, 0.3334, 0.5785], ["Si", 0.6672, 0.6673, 0.5789], ["Si", 0.8343, 0.0002, 0.5787], ["Si", 0.6669, 0.1668, 0.5789], ["Si", 0.8334, 0.4999, 0.5785], ["Si", 0.9999, 0.8328, 0.5786], ["Si", 0.9996, 0.333, 0.5784], ["C", 0.1667, 0.5, 0.5639], ["C", 0.3333, 0.8333, 0.5639], ["C", 0.1667, 1.0, 0.5639], ["C", 0.3333, 0.3333, 0.5639], ["C", 0.5, 0.6667, 0.5639], ["C", 0.5, 0.1667, 0.5639], ["C", 0.6667, 0.5, 0.5639], ["C", 0.8333, 0.8333, 0.5639], ["C", 0.6667, 1.0, 0.5639], ["C", 0.8333, 0.3333, 0.5639], ["C", 0.0, 0.6667, 0.5639], ["C", 0.0, 0.1667, 0.5639], ["Si", 0.1667, 0.5, 0.5199], ["Si", 0.3333, 0.8333, 0.5199], ["Si", 0.1667, 1.0, 0.5199], ["Si", 0.3333, 0.3333, 0.5199], ["Si", 0.5, 0.6667, 0.5199], ["Si", 0.5, 0.1667, 0.5199], ["Si", 0.6667, 0.5, 0.5199], ["Si", 0.8333, 0.8333, 0.5199], ["Si", 0.6667, 1.0, 0.5199], ["Si", 0.8333, 0.3333, 0.5199], ["Si", 0.0, 0.6667, 0.5199], ["Si", 0.0, 0.1667, 0.5199], ["C", 0.1667, 0.6667, 0.5053], ["C", 0.3333, 0.0, 0.5053], ["C", 0.1667, 0.1667, 0.5053], ["C", 0.3333, 0.5, 0.5053], ["C", 0.5, 0.8333, 0.5053], ["C", 0.5, 0.3333, 0.5053], ["C", 0.6667, 0.6667, 0.5053], ["C", 0.8333, 0.0, 0.5053], ["C", 0.6667, 0.1667, 0.5053], ["C", 0.8333, 0.5, 0.5053], ["C", 0.0, 0.8333, 0.5053], ["C", 0.0, 0.3333, 0.5053], ["Si", 0.1667, 0.6667, 0.4614], ["Si", 0.3333, 0.0, 0.4614], ["Si", 0.1667, 0.1667, 0.4614], ["Si", 0.3333, 0.5, 0.4614], ["Si", 0.5, 0.8333, 0.4614], ["Si", 0.5, 0.3333, 0.4614], ["Si", 0.6667, 0.6667, 0.4614], ["Si", 0.8333, 0.0, 0.4614], ["Si", 0.6667, 0.1667, 0.4614], ["Si", 0.8333, 0.5, 0.4614], ["Si", 0.0, 0.8333, 0.4614], ["Si", 0.0, 0.3333, 0.4614], ["C", 1.0, 0.5, 0.4469], ["C", 0.1667, 0.8333, 0.4469], ["C", 0.0, 0.0, 0.4469], ["C", 0.1667, 0.3333, 0.4469], ["C", 0.3333, 0.6667, 0.4469], ["C", 0.3333, 0.1667, 0.4469], ["C", 0.5, 0.5, 0.4469], ["C", 0.6667, 0.8333, 0.4469], ["C", 0.5, 1.0, 0.4469], ["C", 0.6667, 0.3333, 0.4469], ["C", 0.8333, 0.6667, 0.4469], ["C", 0.8333, 0.1667, 0.4469], ["Si", 1.0, 0.5, 0.4029], ["Si", 0.1667, 0.8333, 0.4029], ["Si", 0.0, 0.0, 0.4029], ["Si", 0.1667, 0.3333, 0.4029], ["Si", 0.3333, 0.6667, 0.4029], ["Si", 0.3333, 0.1667, 0.4029], ["Si", 0.5, 0.5, 0.4029], ["Si", 0.6667, 0.8333, 0.4029], ["Si", 0.5, 1.0, 0.4029], ["Si", 0.6667, 0.3333, 0.4029], ["Si", 0.8333, 0.6667, 0.4029], ["Si", 0.8333, 0.1667, 0.4029], ["C", 0.1667, 0.6667, 0.3882], ["C", 0.3333, 0.0, 0.3882], ["C", 0.1667, 0.1667, 0.3882], ["C", 0.3333, 0.5, 0.3882], ["C", 0.5, 0.8333, 0.3882], ["C", 0.5, 0.3333, 0.3882], ["C", 0.6667, 0.6667, 0.3882], ["C", 0.8333, 0.0, 0.3882], ["C", 0.6667, 0.1667, 0.3882], ["C", 0.8333, 0.5, 0.3882], ["C", 0.0, 0.8333, 0.3882], ["C", 0.0, 0.3333, 0.3882], ["H", 0.1667, 0.6667, 0.3633], ["H", 0.3333, 0.0, 0.3633], ["H", 0.1667, 0.1667, 0.3633], ["H", 0.3333, 0.5, 0.3633], ["H", 0.5, 0.8333, 0.3633], ["H", 0.5, 0.3333, 0.3633], ["H", 0.6667, 0.6667, 0.3633], ["H", 0.8333, 0.0, 0.3633], ["H", 0.6667, 0.1667, 0.3633], ["H", 0.8333, 0.5, 0.3633], ["H", 0.0, 0.8333, 0.3633], ["H", 0.0, 0.3333, 0.3633], ["Si", 0.002, 0.5046, 0.0004], ["Si", 0.1678, 0.8393, 0.0], ["Si", 0.9967, 0.0009, 0.9995], ["Si", 0.1638, 0.3376, 0.9998], ["Si", 0.333, 0.6735, 0.9992], ["Si", 0.3354, 0.1754, 0.9995], ["Si", 0.4993, 0.5051, 0.9993], ["Si", 0.6666, 0.8339, 0.9987], ["Si", 0.4996, 0.0076, 0.9998], ["Si", 0.6694, 0.3397, 0.0011], ["Si", 0.8346, 0.6695, 0.0003], ["Si", 0.8313, 0.1682, 0.0005], ["C", 0.1684, 0.6723, 0.0147], ["C", 0.3337, 0.007, 0.0145], ["C", 0.165, 0.1698, 0.0133], ["C", 0.3316, 0.5046, 0.0137], ["C", 0.5012, 0.8384, 0.0131], ["C", 0.5007, 0.3396, 0.0148], ["C", 0.6663, 0.6689, 0.0142], ["C", 0.8309, 0.0, 0.0144], ["C", 0.6662, 0.17, 0.0149], ["C", 0.8361, 0.5048, 0.0149], ["C", 0.0005, 0.8373, 0.0145], ["C", 0.9988, 0.3356, 0.0149], ["Si", 0.1672, 0.6676, 0.0585], ["Si", 0.3334, 0.0015, 0.0584], ["Si", 0.1663, 0.167, 0.0581], ["Si", 0.3329, 0.5009, 0.0582], ["Si", 0.5003, 0.8342, 0.058], ["Si", 0.5, 0.3345, 0.0585], ["Si", 0.6664, 0.6669, 0.0583], ["Si", 0.8326, 0.9994, 0.0583], ["Si", 0.6664, 0.1669, 0.0586], ["Si", 0.8339, 0.5009, 0.0586], ["Si", 0.0002, 0.8341, 0.0584], ["Si", 0.9999, 0.3337, 0.0586], ["C", 0.1667, 0.5, 0.073], ["C", 0.3333, 0.8333, 0.073], ["C", 0.1667, 1.0, 0.073], ["C", 0.3333, 0.3333, 0.073], ["C", 0.5, 0.6667, 0.073], ["C", 0.5, 0.1667, 0.073], ["C", 0.6667, 0.5, 0.073], ["C", 0.8333, 0.8333, 0.073], ["C", 0.6667, 1.0, 0.073], ["C", 0.8333, 0.3333, 0.073], ["C", 0.0, 0.6667, 0.073], ["C", 0.0, 0.1667, 0.073], ["Si", 0.1667, 0.5, 0.117], ["Si", 0.3333, 0.8333, 0.117], ["Si", 0.1667, 1.0, 0.117], ["Si", 0.3333, 0.3333, 0.117], ["Si", 0.5, 0.6667, 0.117], ["Si", 0.5, 0.1667, 0.117], ["Si", 0.6667, 0.5, 0.117], ["Si", 0.8333, 0.8333, 0.117], ["Si", 0.6667, 1.0, 0.117], ["Si", 0.8333, 0.3333, 0.117], ["Si", 0.0, 0.6667, 0.117], ["Si", 0.0, 0.1667, 0.117], ["C", 0.1667, 0.6667, 0.1317], ["C", 0.3333, 0.0, 0.1317], ["C", 0.1667, 0.1667, 0.1317], ["C", 0.3333, 0.5, 0.1317], ["C", 0.5, 0.8333, 0.1317], ["C", 0.5, 0.3333, 0.1317], ["C", 0.6667, 0.6667, 0.1317], ["C", 0.8333, 0.0, 0.1317], ["C", 0.6667, 0.1667, 0.1317], ["C", 0.8333, 0.5, 0.1317], ["C", 0.0, 0.8333, 0.1317], ["C", 0.0, 0.3333, 0.1317], ["Si", 0.1667, 0.6667, 0.1756], ["Si", 0.3333, 0.0, 0.1756], ["Si", 0.1667, 0.1667, 0.1756], ["Si", 0.3333, 0.5, 0.1756], ["Si", 0.5, 0.8333, 0.1756], ["Si", 0.5, 0.3333, 0.1756], ["Si", 0.6667, 0.6667, 0.1756], ["Si", 0.8333, 0.0, 0.1756], ["Si", 0.6667, 0.1667, 0.1756], ["Si", 0.8333, 0.5, 0.1756], ["Si", 0.0, 0.8333, 0.1756], ["Si", 0.0, 0.3333, 0.1756], ["C", 1.0, 0.5, 0.1901], ["C", 0.1667, 0.8333, 0.1901], ["C", 0.0, 0.0, 0.1901], ["C", 0.1667, 0.3333, 0.1901], ["C", 0.3333, 0.6667, 0.1901], ["C", 0.3333, 0.1667, 0.1901], ["C", 0.5, 0.5, 0.1901], ["C", 0.6667, 0.8333, 0.1901], ["C", 0.5, 1.0, 0.1901], ["C", 0.6667, 0.3333, 0.1901], ["C", 0.8333, 0.6667, 0.1901], ["C", 0.8333, 0.1667, 0.1901], ["Si", 1.0, 0.5, 0.2341], ["Si", 0.1667, 0.8333, 0.2341], ["Si", 0.0, 0.0, 0.2341], ["Si", 0.1667, 0.3333, 0.2341], ["Si", 0.3333, 0.6667, 0.2341], ["Si", 0.3333, 0.1667, 0.2341], ["Si", 0.5, 0.5, 0.2341], ["Si", 0.6667, 0.8333, 0.2341], ["Si", 0.5, 1.0, 0.2341], ["Si", 0.6667, 0.3333, 0.2341], ["Si", 0.8333, 0.6667, 0.2341], ["Si", 0.8333, 0.1667, 0.2341], ["C", 0.1667, 0.6667, 0.2487], ["C", 0.3333, 0.0, 0.2487], ["C", 0.1667, 0.1667, 0.2487], ["C", 0.3333, 0.5, 0.2487], ["C", 0.5, 0.8333, 0.2487], ["C", 0.5, 0.3333, 0.2487], ["C", 0.6667, 0.6667, 0.2487], ["C", 0.8333, 0.0, 0.2487], ["C", 0.6667, 0.1667, 0.2487], ["C", 0.8333, 0.5, 0.2487], ["C", 0.0, 0.8333, 0.2487], ["C", 0.0, 0.3333, 0.2487], ["H", 0.1667, 0.6667, 0.2736], ["H", 0.3333, 0.0, 0.2736], ["H", 0.1667, 0.1667, 0.2736], ["H", 0.3333, 0.5, 0.2736], ["H", 0.5, 0.8333, 0.2736], ["H", 0.5, 0.3333, 0.2736], ["H", 0.6667, 0.6667, 0.2736], ["H", 0.8333, 0.0, 0.2736], ["H", 0.6667, 0.1667, 0.2736], ["H", 0.8333, 0.5, 0.2736], ["H", 0.0, 0.8333, 0.2736], ["H", 0.0, 0.3333, 0.2736], ["O", 0.8896, 0.7278, 0.8468], ["Zr", 0.9401, 0.3381, 0.7097], ["Zr", 0.1447, 0.5137, 0.9291], ["O", 0.8988, 0.0059, 0.9016], ["Ti", 0.3658, 0.8513, 0.7045], ["Ti", 0.2872, 0.371, 0.831], ["O", 0.9795, 0.9961, 0.9609], ["Ti", 0.7474, 0.625, 0.7786], ["O", 0.1794, 0.8472, 0.9623], ["O", 0.9877, 0.1142, 0.7779], ["O", 0.1636, 0.9237, 0.8499], ["Zr", 0.9877, 0.6631, 0.7072], ["O", 0.3368, 0.6859, 0.96], ["O", 0.6599, 0.6998, 0.9038], ["O", 0.6277, 0.64, 0.8057], ["O", 0.8395, 0.1673, 0.6758], ["O", 0.5206, 0.8714, 0.7249], ["O", 0.7553, 0.4684, 0.7885], ["O", 0.925, 0.35, 0.7895], ["O", 0.3267, 0.1546, 0.6744], ["Zr", 0.7022, 0.2647, 0.7709], ["O", 0.4861, 0.5111, 0.961], ["O", 0.7234, 0.617, 0.7363], ["O", 0.9793, 0.0138, 0.8365], ["O", 0.168, 0.1242, 0.7327], ["O", 0.2061, 0.0119, 0.7893], ["O", 0.7609, 0.1784, 0.7312], ["O", 0.1763, 0.2046, 0.9107], ["O", 0.8372, 0.6532, 0.6756], ["Ti", 0.3476, 0.3503, 0.9319], ["O", 0.143, 0.4219, 0.7267], ["O", 0.0236, 0.8503, 0.9029], ["Ti", 0.9998, 0.6791, 0.8803], ["O", 0.7004, 0.103, 0.7949], ["O", 0.8395, 0.6809, 0.9625], ["O", 0.2783, 0.2028, 0.8493], ["O", 0.2935, 0.6162, 0.8154], ["O", 0.0451, 0.8502, 0.7304], ["Zr", 0.852, 0.8165, 0.9304], ["O", 0.6777, 0.8642, 0.6749], ["Zr", 0.0945, 0.0452, 0.8774], ["O", 0.7992, 0.1744, 0.8554], ["O", 0.0993, 0.3391, 0.8306], ["O", 0.3894, 0.0284, 0.9035], ["O", 0.3315, 0.9921, 0.7256], ["O", 0.4909, 0.9832, 0.6741], ["O", 0.8349, 0.1626, 0.9629], ["O", 0.343, 0.5212, 0.9155], ["O", 0.4881, 0.0165, 0.9614], ["O", 0.4975, 0.839, 0.9094], ["Ti", 0.1841, 0.019, 0.7002], ["O", 0.1705, 0.8331, 0.6754], ["O", 0.0816, 0.7087, 0.7972], ["Zr", 0.3212, 0.8612, 0.9302], ["O", 0.8306, 0.9604, 0.7279], ["O", 0.9758, 0.5197, 0.8523], ["Zr", 0.9751, 0.1727, 0.9313], ["O", 0.4258, 0.5126, 0.8539], ["Zr", 0.7671, 0.3543, 0.8701], ["Ti", 0.2957, 0.469, 0.7022], ["O", 0.8572, 0.548, 0.9006], ["Ti", 0.5134, 0.6923, 0.9289], ["O", 0.4898, 0.5022, 0.6742], ["Ti", 0.7016, 0.9907, 0.7074], ["Zr", 0.2214, 0.8496, 0.7653], ["O", 0.1592, 0.3388, 0.9607], ["Zr", 0.3738, 0.0881, 0.8306], ["O", 0.4015, 0.8735, 0.7835], ["O", 0.0044, 0.3436, 0.9067], ["Ti", 0.4448, 0.8011, 0.8177], ["O", 0.6645, 0.8172, 0.9597], ["O", 0.3402, 0.3501, 0.7924], ["O", 0.001, 0.5013, 0.6749], ["O", 0.559, 0.2961, 0.7387], ["O", 0.1935, 0.7117, 0.7273], ["O", 0.4854, 0.1848, 0.791], ["O", 0.3994, 0.4084, 0.727], ["Zr", 0.3607, 0.2317, 0.7602], ["O", 0.4015, 0.9094, 0.8445], ["Zr", 0.5926, 0.0136, 0.8717], ["Zr", 0.6057, 0.4529, 0.7073], ["O", 0.1665, 0.6866, 0.9033], ["Zr", 0.8919, 0.1601, 0.814], ["Zr", 0.6394, 0.6212, 0.8525], ["Zr", 0.0741, 0.5223, 0.8131], ["O", 0.6693, 0.3391, 0.9638], ["O", 0.0324, 0.998, 0.6746], ["O", 0.6848, 0.2028, 0.9053], ["O", 0.1749, 0.3382, 0.6734], ["O", 0.4801, 0.3406, 0.9103], ["O", 0.6639, 0.4546, 0.8547], ["Ti", 0.0137, 0.8696, 0.8201], ["O", 0.0185, 0.5093, 0.963], ["O", 0.8816, 0.4717, 0.7289], ["O", 0.5642, 0.1788, 0.8525], ["O", 0.3498, 0.2002, 0.9612], ["Ti", 0.9772, 0.9835, 0.7523], ["O", 0.9037, 0.8244, 0.7824], ["Zr", 0.5338, 0.2048, 0.9324], ["O", 0.334, 0.6573, 0.6776], ["O", 0.6634, 0.3486, 0.6751], ["O", 0.6083, 0.8581, 0.8435]]}, "structure_after_r2scan": {"lattice_angstrom": [[9.228, 5.328, 0.0], [-9.228, 5.328, 0.0], [0.0, 0.0, 43.024]], "sites_fractional": [["Si", 0.0015, 0.4976, 0.6361], ["Si", 0.1685, 0.8318, 0.6366], ["Si", 0.0045, 0.9976, 0.6372], ["Si", 0.1679, 0.3314, 0.6359], ["Si", 0.3375, 0.6636, 0.6389], ["Si", 0.3345, 0.1646, 0.6367], ["Si", 0.5008, 0.4989, 0.6366], ["Si", 0.6707, 0.8357, 0.638], ["Si", 0.4997, 0.9965, 0.6362], ["Si", 0.6675, 0.3323, 0.6373], ["Si", 0.8353, 0.6622, 0.6376], ["Si", 0.8351, 0.1626, 0.6374], ["C", 0.1704, 0.6654, 0.6234], ["C", 0.3339, 0.9984, 0.622], ["C", 0.1683, 0.1656, 0.6223], ["C", 0.3345, 0.4986, 0.6223], ["C", 0.5015, 0.8303, 0.6227], ["C", 0.5007, 0.3318, 0.6225], ["C", 0.6693, 0.6667, 0.6237], ["C", 0.8378, 0.9989, 0.6227], ["C", 0.6681, 0.1646, 0.6233], ["C", 0.8349, 0.4974, 0.622], ["C", 0.0008, 0.8299, 0.6226], ["C", 0.0004, 0.3306, 0.6224], ["Si", 0.1677, 0.6668, 0.5788], ["Si", 0.3332, 0.9997, 0.5783], ["Si", 0.1668, 0.1664, 0.5784], ["Si", 0.3335, 0.5002, 0.5785], ["Si", 0.4999, 0.8322, 0.5788], ["Si", 0.4998, 0.3329, 0.5786], ["Si", 0.6673, 0.667, 0.5791], ["Si", 0.8342, 0.9998, 0.5787], ["Si", 0.667, 0.1664, 0.5789], ["Si", 0.8334, 0.4996, 0.5785], ["Si", 0.9998, 0.8325, 0.5786], ["Si", 0.9996, 0.3325, 0.5784], ["C", 0.1667, 0.5, 0.5639], ["C", 0.3333, 0.8333, 0.5639], ["C", 0.1667, 1.0, 0.5639], ["C", 0.3333, 0.3333, 0.5639], ["C", 0.5, 0.6667, 0.5639], ["C", 0.5, 0.1667, 0.5639], ["C", 0.6667, 0.5, 0.5639], ["C", 0.8333, 0.8333, 0.5639], ["C", 0.6667, 1.0, 0.5639], ["C", 0.8333, 0.3333, 0.5639], ["C", 0.0, 0.6667, 0.5639], ["C", 0.0, 0.1667, 0.5639], ["Si", 0.1667, 0.5, 0.5199], ["Si", 0.3333, 0.8333, 0.5199], ["Si", 0.1667, 1.0, 0.5199], ["Si", 0.3333, 0.3333, 0.5199], ["Si", 0.5, 0.6667, 0.5199], ["Si", 0.5, 0.1667, 0.5199], ["Si", 0.6667, 0.5, 0.5199], ["Si", 0.8333, 0.8333, 0.5199], ["Si", 0.6667, 1.0, 0.5199], ["Si", 0.8333, 0.3333, 0.5199], ["Si", 0.0, 0.6667, 0.5199], ["Si", 0.0, 0.1667, 0.5199], ["C", 0.1667, 0.6667, 0.5053], ["C", 0.3333, 0.0, 0.5053], ["C", 0.1667, 0.1667, 0.5053], ["C", 0.3333, 0.5, 0.5053], ["C", 0.5, 0.8333, 0.5053], ["C", 0.5, 0.3333, 0.5053], ["C", 0.6667, 0.6667, 0.5053], ["C", 0.8333, 0.0, 0.5053], ["C", 0.6667, 0.1667, 0.5053], ["C", 0.8333, 0.5, 0.5053], ["C", 0.0, 0.8333, 0.5053], ["C", 0.0, 0.3333, 0.5053], ["Si", 0.1667, 0.6667, 0.4614], ["Si", 0.3333, 0.0, 0.4614], ["Si", 0.1667, 0.1667, 0.4614], ["Si", 0.3333, 0.5, 0.4614], ["Si", 0.5, 0.8333, 0.4614], ["Si", 0.5, 0.3333, 0.4614], ["Si", 0.6667, 0.6667, 0.4614], ["Si", 0.8333, 0.0, 0.4614], ["Si", 0.6667, 0.1667, 0.4614], ["Si", 0.8333, 0.5, 0.4614], ["Si", 0.0, 0.8333, 0.4614], ["Si", 0.0, 0.3333, 0.4614], ["C", 1.0, 0.5, 0.4469], ["C", 0.1667, 0.8333, 0.4469], ["C", 0.0, 0.0, 0.4469], ["C", 0.1667, 0.3333, 0.4469], ["C", 0.3333, 0.6667, 0.4469], ["C", 0.3333, 0.1667, 0.4469], ["C", 0.5, 0.5, 0.4469], ["C", 0.6667, 0.8333, 0.4469], ["C", 0.5, 1.0, 0.4469], ["C", 0.6667, 0.3333, 0.4469], ["C", 0.8333, 0.6667, 0.4469], ["C", 0.8333, 0.1667, 0.4469], ["Si", 1.0, 0.5, 0.4029], ["Si", 0.1667, 0.8333, 0.4029], ["Si", 0.0, 0.0, 0.4029], ["Si", 0.1667, 0.3333, 0.4029], ["Si", 0.3333, 0.6667, 0.4029], ["Si", 0.3333, 0.1667, 0.4029], ["Si", 0.5, 0.5, 0.4029], ["Si", 0.6667, 0.8333, 0.4029], ["Si", 0.5, 1.0, 0.4029], ["Si", 0.6667, 0.3333, 0.4029], ["Si", 0.8333, 0.6667, 0.4029], ["Si", 0.8333, 0.1667, 0.4029], ["C", 0.1667, 0.6667, 0.3882], ["C", 0.3333, 0.0, 0.3882], ["C", 0.1667, 0.1667, 0.3882], ["C", 0.3333, 0.5, 0.3882], ["C", 0.5, 0.8333, 0.3882], ["C", 0.5, 0.3333, 0.3882], ["C", 0.6667, 0.6667, 0.3882], ["C", 0.8333, 0.0, 0.3882], ["C", 0.6667, 0.1667, 0.3882], ["C", 0.8333, 0.5, 0.3882], ["C", 0.0, 0.8333, 0.3882], ["C", 0.0, 0.3333, 0.3882], ["H", 0.1667, 0.6667, 0.3633], ["H", 0.3333, 0.0, 0.3633], ["H", 0.1667, 0.1667, 0.3633], ["H", 0.3333, 0.5, 0.3633], ["H", 0.5, 0.8333, 0.3633], ["H", 0.5, 0.3333, 0.3633], ["H", 0.6667, 0.6667, 0.3633], ["H", 0.8333, 0.0, 0.3633], ["H", 0.6667, 0.1667, 0.3633], ["H", 0.8333, 0.5, 0.3633], ["H", 0.0, 0.8333, 0.3633], ["H", 0.0, 0.3333, 0.3633], ["Si", 0.0004, 0.5021, 0.0005], ["Si", 0.1662, 0.8357, 0.0003], ["Si", 0.9958, 0.9983, 0.999], ["Si", 0.1623, 0.3348, 0.9997], ["Si", 0.3309, 0.6702, 0.9993], ["Si", 0.3338, 0.1729, 0.9998], ["Si", 0.4978, 0.5028, 0.9997], ["Si", 0.665, 0.8307, 0.9989], ["Si", 0.4982, 0.0049, 0.9995], ["Si", 0.6675, 0.337, 0.001], ["Si", 0.8329, 0.6675, 0.0001], ["Si", 0.8312, 0.1664, 0.0004], ["C", 0.1667, 0.6695, 0.0149], ["C", 0.3325, 0.0044, 0.0144], ["C", 0.1636, 0.1674, 0.0132], ["C", 0.3302, 0.5022, 0.0138], ["C", 0.4997, 0.8361, 0.0129], ["C", 0.4997, 0.3375, 0.0148], ["C", 0.665, 0.6665, 0.0145], ["C", 0.8301, 0.9979, 0.0141], ["C", 0.6654, 0.1678, 0.0145], ["C", 0.8342, 0.5023, 0.0146], ["C", 0.9995, 0.8352, 0.0143], ["C", 0.9978, 0.3338, 0.0149], ["Si", 0.1669, 0.667, 0.0585], ["Si", 0.3333, 0.0011, 0.0583], ["Si", 0.1659, 0.1665, 0.058], ["Si", 0.3325, 0.5004, 0.0581], ["Si", 0.5002, 0.834, 0.0579], ["Si", 0.5, 0.3343, 0.0585], ["Si", 0.6664, 0.6665, 0.0583], ["Si", 0.8325, 0.999, 0.0581], ["Si", 0.6663, 0.1664, 0.0584], ["Si", 0.8336, 0.5004, 0.0585], ["Si", 0.0, 0.8338, 0.0582], ["Si", 0.9998, 0.3333, 0.0585], ["C", 0.1667, 0.5, 0.073], ["C", 0.3333, 0.8333, 0.073], ["C", 0.1667, 1.0, 0.073], ["C", 0.3333, 0.3333, 0.073], ["C", 0.5, 0.6667, 0.073], ["C", 0.5, 0.1667, 0.073], ["C", 0.6667, 0.5, 0.073], ["C", 0.8333, 0.8333, 0.073], ["C", 0.6667, 1.0, 0.073], ["C", 0.8333, 0.3333, 0.073], ["C", 0.0, 0.6667, 0.073], ["C", 0.0, 0.1667, 0.073], ["Si", 0.1667, 0.5, 0.117], ["Si", 0.3333, 0.8333, 0.117], ["Si", 0.1667, 1.0, 0.117], ["Si", 0.3333, 0.3333, 0.117], ["Si", 0.5, 0.6667, 0.117], ["Si", 0.5, 0.1667, 0.117], ["Si", 0.6667, 0.5, 0.117], ["Si", 0.8333, 0.8333, 0.117], ["Si", 0.6667, 1.0, 0.117], ["Si", 0.8333, 0.3333, 0.117], ["Si", 0.0, 0.6667, 0.117], ["Si", 0.0, 0.1667, 0.117], ["C", 0.1667, 0.6667, 0.1317], ["C", 0.3333, 0.0, 0.1317], ["C", 0.1667, 0.1667, 0.1317], ["C", 0.3333, 0.5, 0.1317], ["C", 0.5, 0.8333, 0.1317], ["C", 0.5, 0.3333, 0.1317], ["C", 0.6667, 0.6667, 0.1317], ["C", 0.8333, 0.0, 0.1317], ["C", 0.6667, 0.1667, 0.1317], ["C", 0.8333, 0.5, 0.1317], ["C", 0.0, 0.8333, 0.1317], ["C", 0.0, 0.3333, 0.1317], ["Si", 0.1667, 0.6667, 0.1756], ["Si", 0.3333, 0.0, 0.1756], ["Si", 0.1667, 0.1667, 0.1756], ["Si", 0.3333, 0.5, 0.1756], ["Si", 0.5, 0.8333, 0.1756], ["Si", 0.5, 0.3333, 0.1756], ["Si", 0.6667, 0.6667, 0.1756], ["Si", 0.8333, 0.0, 0.1756], ["Si", 0.6667, 0.1667, 0.1756], ["Si", 0.8333, 0.5, 0.1756], ["Si", 0.0, 0.8333, 0.1756], ["Si", 0.0, 0.3333, 0.1756], ["C", 1.0, 0.5, 0.1901], ["C", 0.1667, 0.8333, 0.1901], ["C", 0.0, 0.0, 0.1901], ["C", 0.1667, 0.3333, 0.1901], ["C", 0.3333, 0.6667, 0.1901], ["C", 0.3333, 0.1667, 0.1901], ["C", 0.5, 0.5, 0.1901], ["C", 0.6667, 0.8333, 0.1901], ["C", 0.5, 1.0, 0.1901], ["C", 0.6667, 0.3333, 0.1901], ["C", 0.8333, 0.6667, 0.1901], ["C", 0.8333, 0.1667, 0.1901], ["Si", 1.0, 0.5, 0.2341], ["Si", 0.1667, 0.8333, 0.2341], ["Si", 0.0, 0.0, 0.2341], ["Si", 0.1667, 0.3333, 0.2341], ["Si", 0.3333, 0.6667, 0.2341], ["Si", 0.3333, 0.1667, 0.2341], ["Si", 0.5, 0.5, 0.2341], ["Si", 0.6667, 0.8333, 0.2341], ["Si", 0.5, 1.0, 0.2341], ["Si", 0.6667, 0.3333, 0.2341], ["Si", 0.8333, 0.6667, 0.2341], ["Si", 0.8333, 0.1667, 0.2341], ["C", 0.1667, 0.6667, 0.2487], ["C", 0.3333, 0.0, 0.2487], ["C", 0.1667, 0.1667, 0.2487], ["C", 0.3333, 0.5, 0.2487], ["C", 0.5, 0.8333, 0.2487], ["C", 0.5, 0.3333, 0.2487], ["C", 0.6667, 0.6667, 0.2487], ["C", 0.8333, 0.0, 0.2487], ["C", 0.6667, 0.1667, 0.2487], ["C", 0.8333, 0.5, 0.2487], ["C", 0.0, 0.8333, 0.2487], ["C", 0.0, 0.3333, 0.2487], ["H", 0.1667, 0.6667, 0.2736], ["H", 0.3333, 0.0, 0.2736], ["H", 0.1667, 0.1667, 0.2736], ["H", 0.3333, 0.5, 0.2736], ["H", 0.5, 0.8333, 0.2736], ["H", 0.5, 0.3333, 0.2736], ["H", 0.6667, 0.6667, 0.2736], ["H", 0.8333, 0.0, 0.2736], ["H", 0.6667, 0.1667, 0.2736], ["H", 0.8333, 0.5, 0.2736], ["H", 0.0, 0.8333, 0.2736], ["H", 0.0, 0.3333, 0.2736], ["O", 0.8928, 0.7196, 0.8468], ["Zr", 0.9646, 0.3321, 0.7085], ["Zr", 0.1383, 0.5055, 0.9291], ["O", 0.8496, 0.983, 0.906], ["Ti", 0.3754, 0.8571, 0.7051], ["Ti", 0.3067, 0.3319, 0.8308], ["O", 0.9806, 0.9917, 0.9604], ["Ti", 0.7712, 0.5935, 0.7794], ["O", 0.1779, 0.8384, 0.9625], ["O", 0.9825, 0.0325, 0.7906], ["O", 0.1701, 0.8872, 0.8471], ["Zr", 0.9859, 0.6464, 0.7067], ["O", 0.3316, 0.6796, 0.9601], ["O", 0.6525, 0.6801, 0.9047], ["O", 0.6502, 0.6132, 0.8053], ["O", 0.8419, 0.1589, 0.6759], ["O", 0.5326, 0.8812, 0.7262], ["O", 0.7719, 0.4341, 0.7906], ["O", 0.9399, 0.3164, 0.791], ["O", 0.3232, 0.1509, 0.675], ["Zr", 0.7158, 0.2378, 0.7716], ["O", 0.483, 0.5072, 0.9613], ["O", 0.7486, 0.5937, 0.7364], ["O", 0.0125, 0.014, 0.849], ["O", 0.1573, 0.1022, 0.7348], ["O", 0.2159, 0.9926, 0.7895], ["O", 0.7894, 0.1699, 0.7319], ["O", 0.1732, 0.1944, 0.9111], ["O", 0.8409, 0.6482, 0.6757], ["Ti", 0.344, 0.3473, 0.9329], ["O", 0.1647, 0.424, 0.7284], ["O", 0.0218, 0.8386, 0.9025], ["Ti", 0.0016, 0.6683, 0.8771], ["O", 0.7132, 0.0754, 0.7963], ["O", 0.8357, 0.6767, 0.9625], ["O", 0.3134, 0.1712, 0.8482], ["O", 0.3167, 0.6025, 0.8169], ["O", 0.0461, 0.8346, 0.7298], ["Zr", 0.849, 0.8103, 0.9294], ["O", 0.6811, 0.8587, 0.6756], ["Zr", 0.1674, 0.0393, 0.8832], ["O", 0.8244, 0.1626, 0.8576], ["O", 0.1239, 0.3131, 0.83], ["O", 0.3413, 0.0235, 0.9061], ["O", 0.3336, 0.9894, 0.7276], ["O", 0.4884, 0.9828, 0.6739], ["O", 0.8364, 0.1618, 0.9628], ["O", 0.3387, 0.5139, 0.9155], ["O", 0.4848, 0.0127, 0.9609], ["O", 0.4997, 0.8365, 0.9109], ["Ti", 0.1778, 0.0096, 0.6993], ["O", 0.1697, 0.8337, 0.6755], ["O", 0.0928, 0.6422, 0.7874], ["Zr", 0.3164, 0.853, 0.9303], ["O", 0.8305, 0.9369, 0.7322], ["O", 0.9897, 0.5088, 0.851], ["Zr", 0.9655, 0.1589, 0.9302], ["O", 0.4375, 0.4827, 0.8527], ["Zr", 0.7802, 0.3347, 0.8705], ["Ti", 0.3087, 0.4643, 0.7023], ["O", 0.8661, 0.5343, 0.8989], ["Ti", 0.5125, 0.6831, 0.9297], ["O", 0.4925, 0.4965, 0.6748], ["Ti", 0.7166, 0.983, 0.709], ["Zr", 0.2154, 0.8229, 0.7658], ["O", 0.1581, 0.3351, 0.9606], ["Zr", 0.3935, 0.0377, 0.8272], ["O", 0.3929, 0.8737, 0.7927], ["O", 0.9963, 0.3362, 0.9066], ["Ti", 0.46, 0.783, 0.8204], ["O", 0.659, 0.808, 0.9602], ["O", 0.3532, 0.322, 0.7911], ["O", 0.0044, 0.4955, 0.6745], ["O", 0.5723, 0.2813, 0.7385], ["O", 0.2045, 0.7095, 0.7251], ["O", 0.5019, 0.1624, 0.7898], ["O", 0.4017, 0.3864, 0.7262], ["Zr", 0.3712, 0.2, 0.7592], ["O", 0.4177, 0.873, 0.8514], ["Zr", 0.6245, 0.989, 0.8734], ["Zr", 0.607, 0.4372, 0.7078], ["O", 0.1707, 0.6812, 0.9035], ["Zr", 0.905, 0.1395, 0.8168], ["Zr", 0.6527, 0.5979, 0.8521], ["Zr", 0.0942, 0.4926, 0.8139], ["O", 0.6634, 0.333, 0.9635], ["O", 0.0286, 0.9964, 0.6751], ["O", 0.675, 0.1832, 0.9056], ["O", 0.1664, 0.3371, 0.6746], ["O", 0.4763, 0.3359, 0.9109], ["O", 0.6726, 0.4273, 0.8547], ["Ti", 0.0244, 0.8905, 0.8226], ["O", 0.0155, 0.5053, 0.963], ["O", 0.9052, 0.459, 0.7293], ["O", 0.5809, 0.1397, 0.8513], ["O", 0.3485, 0.1979, 0.9615], ["Ti", 0.9788, 0.9464, 0.754], ["O", 0.9349, 0.7819, 0.7833], ["Zr", 0.5309, 0.2007, 0.9324], ["O", 0.3426, 0.6552, 0.6777], ["O", 0.6649, 0.342, 0.6748], ["O", 0.6323, 0.8361, 0.8437]]}, "definitions": "The barrier for holes is the channel's valence edge less the insulator's, and that for electrons is the insulator's conduction edge less the channel's. By our own rule, the glass's valence edge passes over one filled level for every 20 anions, which in oxides usually puts it 0.2 to 0.7 eV under the highest, and with nitrogen can put it further. Its conduction edge passes over up to as many empty levels that are spread over fewer than ten atoms.", "run_times": ["r²SCAN and HSE06 on the channel's crystal (8 atoms): 8 s on 16 vCPUs (Intel Xeon).", "melt, quench and vibrations of the glass with PET-MAD, 6 runs (105 atoms): 2,204 to 2,506 s each on 4 vCPUs (AMD EPYC).", "r²SCAN relaxation of the glass in the DFT code, 6 runs (105 atoms): 229 to 558 s each on 16 vCPUs (AMD EPYC).", "levels of the glass in the DFT code, once with HSE06 and twice with dielectric-dependent PBE0, 6 runs (105 atoms): 241 to 384 s each on 16 vCPUs (AMD EPYC).", "melt and quench of the insulator on the channel with PET-MAD, 10 runs (270 atoms): 1,006 to 1,803 s each on 16 vCPUs (AMD EPYC, Intel Xeon).", "r²SCAN relaxation of the stack in the DFT code, 10 runs (366 atoms): 230 to 460 s each on 16 vCPUs (AMD EPYC, Intel Xeon)."]}